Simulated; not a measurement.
{"formula": "LaAgSn2Te4", "space_group": "P2/m", "property": "refractive index and optical absorption", "method": {"name": "r²SCAN+rVV10 by independent particles, moved to HSE06's gap, without excitons, local fields, phonons or spin–orbit coupling", "program": "dft", "known_error": "In our tests on 54 crystals with direct gaps over 1.2 eV, it missed the refractive index measured below the gap by 3% on average, while Abbe numbers were about a quarter too high, and absorption near the edge was often only half the measured."}, "notes": ["If p, d or f levels of Te form a band edge, spin–orbit coupling mixes them, which can brighten a weak or forbidden transition, though not one that parity forbids, and can shrink the spread between polarisations. r²SCAN+rVV10 misplaces the f levels of La, so the transitions from or to them are unreliable.", "The onsets share the error of HSE06's gap. In our tests on 80 compounds of Cu or Ag, HSE06 missed the measured gap by 0.35 eV on average, and was usually too narrow.", "Coordinates of k are in the reciprocal axes of the conventional cell.", "The remaining notes are on the crystal's structure and ground state.", "r²SCAN+rVV10 puts Cu's and Ag's filled d levels too high, so such a compound's gap is typically 0.6 to 1.1 eV too narrow, and can close."], "caution": "Some of these results are doubtful; see the notes after them.", "values": {"refractive_index_at_long_wavelengths": 3.99, "electronic_permittivity": 16.0, "refractive_index_at_589_nm": 5.24, "refractive_index_at_589_nm_by_polarisation": {"at 50° from c": 5.14, "along b": 5.01, "at 30° from a": 5.57}, "birefringence_at_long_wavelengths": 0.136, "birefringence_at_589_nm": 0.554, "abbe_number": null, "onset_of_direct_absorption_at_1_per_μm_eV": 1.29, "onset_above_band_gap_eV": 0.53, "onset_of_direct_absorption_at_10_per_μm_eV": 1.72, "direct_absorption_at_589_nm_per_μm": 37, "efficiency_of_an_ideal_solar_cell_0.5_μm_thick_by_direct_absorption_percent": 15.8}, "structure": {"cell": {"a": 7.585, "b": 4.486, "c": 7.942, "beta": 109.63}, "sites": [["Ag", "1a", 0, 0, 0], ["La", "1e", 0.5, 0.5, 0], ["Sn", "1f", 0, 0.5, 0.5], ["Sn", "1g", 0.5, 0, 0.5], ["Te", "2m", 0.2445, 0, 0.7476], ["Te", "2n", 0.2389, 0.5, 0.2421]], "relaxed_in": "r²SCAN+rVV10", "starting_structure": "a calculated one from the Alexandria database"}, "ground_state": {"method": "r²SCAN+rVV10", "program": "dft", "energy_above_hull_meV_per_atom": 103, "magnetic_order": "none"}, "notes_on_the_results": {"notes": ["Every transition is moved up by 0.18 eV, which makes the least direct gap 1.14 eV, as in HSE06. The band gap in HSE06 is 0.76 eV, and without phonons nothing is absorbed between the two.", "The transition across r²SCAN+rVV10's least direct gap, at the zone-boundary point k = (0, 0, 0.5), is weak: its Kane energy 2|p|²/m is 0.43 eV, as a mean over polarisations. The first transition at that point whose mean Kane energy is 1 eV or more lies 0.07 eV higher.", "Some polarisation reaches 1 per μm at 1.24 eV, and at 1.62 eV all of them do, a spread of 0.38 eV. The first polarisation lies along b and the last at 27° from c, 90° apart.", "Up to 8 eV, the mean ε₂, smoothed by 0.1 eV, has a peak of 30 at 2.7 eV.", "Light of 589 nm lies above the direct gap, so the index there is the real part of a complex one, which we haven't tested and which can change fast with the wavelength. The mean index rises by 0.0367 from 656 to 486 nm, for an Abbe number of 115.0, which doesn't count, since the crystal absorbs at or near those wavelengths.", "Sunlight (AM1.5G) offers 57.0 mA/cm² above the band gap of 0.76 eV, of which a film 500 nm thick on a mirror, with no reflection at its front, absorbs 36.6 by direct transitions. With only the radiative loss of a perfect absorber with that gap, a film's efficiency would be 15.8%. With so indirect a gap a real film also absorbs with a phonon's help, as silicon does, and could be far more efficient.", "Spin–orbit coupling, which is left out, narrows the least direct gap by 0.18 eV, and may move the onsets by as much."]}, "run_times": {"this_property": ["HSE06 single point with band energies (8 atoms, 54 k-points, bands at 8 k-points): 23 s on 16 vCPUs (AMD EPYC).", "HSE06 single point (8 atoms, 54 k-points): 20 s on 16 vCPUs (Intel Xeon).", "r²SCAN+rVV10 single point with independent-particle optics (8 atoms, 140 k-points, 70-point k-mesh for the optics, 118 bands, k·p interpolation between the k-points): 1.7 min on 4 vCPUs (AMD EPYC).", "r²SCAN+rVV10 single point with independent-particle optics (8 atoms, 140 k-points, 1 k-point for the optics, 26 empty bands): 37 s on 4 vCPUs (AMD EPYC).", "Together these used 21 vCPU-minutes."]}}